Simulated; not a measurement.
{"formula": "K2Cu2US4", "space_group": "C2/m", "property": "altermagnetism and spin splitting", "method": {"name": "r²SCAN", "program": "dft", "known_error": "Its classing of a given order agreed with a second analysis for all 137 antiferromagnets in our tests, so it is as sure as the calculated order and structure."}, "notes": ["These values belong to the calculated collinear order, which may well not be the real one, and another order would have others.", "The values leave out spin–orbit coupling.", "The remaining notes are on the crystal's structure and ground state.", "A partly filled 5f shell has several states in r²SCAN, and a calculation can end in one that is up to 0.1 eV per atom above the lowest, with another gap and another ranking of the magnetic orders.", "The moments on uranium are the spins alone, without the orbital moment, which opposes the spin and is usually as large or larger. The real moments on uranium, and their order, may be quite different, or they may vanish.", "r²SCAN puts the filled 5f levels of uranium too high and the empty ones too low, so the real gap may be much wider than r²SCAN's.", "r²SCAN can choose the wrong magnetic order, or give one to a crystal that really has none."], "caution": "The crystal's structure or ground state is in some doubt; see the notes after the results.", "structure": {"cell": {"a": 14.323, "b": 3.96, "c": 7.561, "beta": 110.1}, "sites": [["K", "4i", 0.1355, 0, 0.5631], ["Cu", "4i", 0.3184, 0, 0.0144], ["U", "2a", 0, 0, 0], ["S", "4i", 0.1999, 0, 0.172], ["S", "4i", 0.478, 0, 0.2336]], "relaxed_in": "r²SCAN", "starting_structure": "a calculated one, made by putting other elements into a structure from the Materials Project or the Crystallography Open Database and relaxing it with the learned potential PET-OMat"}, "values": {"is_altermagnet": false, "largest_spin_moment_within_a_sphere_μB": 1.94}, "ground_state": {"method": "r²SCAN", "program": "dft", "energy_above_hull_meV_per_atom": 0, "magnetic_order": "antiferromagnetic", "kind_of_order_is_decided_in_this_method": false}, "notes_on_the_results": {"notes": ["In the calculated order, spins are parallel out to 3.96 Å, and opposed in all of the U–U pairs at 7.43 Å and in all at 7.56 Å. The real crystal's pattern can be another.", "It isn't an altermagnet, since a translation takes one spin's atoms to the other's, which makes the two spins' bands the same at every k-point. None of the orders that were searched is one.", "The remaining notes are on the crystal's structure and ground state.", "The magnetic order is undecided, since the lowest states are too close to rank with confidence.", "The gap depends on the order: in r²SCAN and on the same k-points, another state, with a net moment of 2.0 μB per formula unit, has a gap that is 0.14 eV narrower."]}}